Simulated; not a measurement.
{"material": "amorphous SiO₂/largely crystalline HfO₂ with an oxide layer of 75% Al and 25% Ti", "family": "dipole layers between amorphous silica and largely crystalline hafnia", "design": {"dopant": "Al", "codopant": "Ti", "share": 25}, "added_cations_1e14_per_cm2": {"Al": 5.44, "Ti": 1.81}, "method": "Learned potentials made this structure. NEP89 quenched the two films, and PET-MAD relaxed them, and then, with every mass set to 25 u, melted the middle of the stack at 5000 K, held it at 3200 K for 4.5 ps, cooled it to 1400 K in 9 ps and then to 100 K, and relaxed it. r²SCAN at 500 eV (PAW, Γ point, dipole correction) then relaxed it for up to 12 steps, towards 0.12 eV/Å. Atoms tagged 0 stayed where the potentials put them, and those tagged 2 moved as one body. The undoped stacks' and crystalline oxides' values were calculated beforehand in the DFT code, with the same PAW files. A threshold shift is the vacuum step of a blank, which is the same stack with a layer of HfO₂, less this stack's.", "check_against_measurements": "This method missed its check: for six elements, differences between mean shifts were 0.32 V off, where 0.25 was allowed and predicting no change gives 0.44. That supports a large change's direction, and not its size. The other quantities are unchecked. Measured with Al alone, in other stacks: +40 mV for each 10¹⁴/cm² (Suarez-Segovia et al., IEEE Electron Device Letters), and +0.12 V for 0.56 nm of its oxide (Zheng et al., IEEE Transactions on Electron Devices, 2022). Measured with Ti alone, in other stacks: about +0.25 V for 1 nm of its oxide (Maeng et al., Applied Physics Letters 96, 082905, 2010).", "limits": "There is no silicon channel, gate metal or fixed charge, and the layer was put at the interface by hand. The potentials have no explicit long-range electrostatics. PET-MAD's energies favour large dipoles more than r²SCAN's do, so it probably exaggerates differences between layers. The slab's free faces can set its gap. The melt's height is fixed by an assumed volume for each oxide, which the added thickness mostly repeats.", "note": "This is one small glass. Its step scatters from glass to glass by 0.6 to 1.2 V, depending on the layer, so only the mean of many is a prediction. A state's shares are as the DFT code divides it among the atoms, and another division would give other shares.", "zero_of_the_shifts": "The blank only adds HfO₂ to HfO₂, which should shift nothing, yet its vacuum step lies 0.26 ± 0.05 V from that of the stack with no layer, for an unknown cause. So the zero of these shifts is unsure by about that much, and those from the blank were mostly more negative than the measured ones.", "threshold_shift_of_all_cells_V": {"mean": 0.167, "standard_error": 0.069, "cells": 128, "mean_from_the_stack_with_no_layer": 0.431}, "r2SCAN": {"vacuum_step_hafnia_less_silica_eV": -2.021, "slab_gap_eV": 2.673, "highest_filled_state_shares": {"O": 0.94, "Si": 0.01, "Hf": 0.01, "Al": 0.04, "Ti": 0.0}, "lowest_empty_state_shares": {"O": 0.21, "Si": 0.01, "Hf": 0.05, "Al": 0.0, "Ti": 0.73}, "threshold_shift_V": 0.876, "largest_force_left_eV_per_angstrom": 0.067, "dopants": {"Al": {"effective_coordination_number": 3.86, "oxygen_bond_angstrom": 1.786, "share_of_its_oxygens_on_Si": 0.55, "share_of_its_oxygens_on_Hf": 0.55}, "Ti": {"effective_coordination_number": 4.31, "oxygen_bond_angstrom": 1.871, "share_of_its_oxygens_on_Si": 0.22, "share_of_its_oxygens_on_Hf": 0.78}}, "Si_O_Si_bridges": 40, "oxygens_on_one_Si": 16, "O_O_bonds": 0}, "structure_from_the_learned_potentials": {"cell_angstrom": [10.5, 10.5, 28.0], "elements": "O O O O O O O O O Si O O Si Si O Si Si Si O O O O O O O Si O O O O O Si O O O O O O O O O O Si Si Si O Si O O O Si O O O Si Si O O Si Si Si O Si O Si Si O O Si O Si Si O Hf O O Hf Hf Hf O O Hf Hf O O O O Hf O O O O Hf Hf Hf Hf Hf O O O O Hf Hf O O O Hf O Hf O O O Hf Hf O O Hf O O Hf O Hf O O O Hf Hf O O O O O O Hf O O O O O O O O O O O O O O Al Al O O O O O O Al Al O Ti O O Al Al Ti", "tags": "011011101101010001010010001001110010000111001101111111010001000001001111211122121221111211221111112221122222122211212222221212211111221222121111111111111111111111111", "positions_angstrom": [[2.528, 2.356, 7.628], [2.594, 9.832, 9.56], [10.205, 0.37, 10.237], [9.384, 2.866, 5.355], [3.128, 1.235, 14.311], [9.388, 5.948, 14.923], [1.545, 0.687, 12.185], [5.701, 1.542, 8.013], [4.106, 1.441, 9.883], [2.007, 8.286, 9.689], [9.777, 0.232, 5.624], [10.202, 4.794, 12.53], [1.121, 2.605, 8.402], [0.506, 1.394, 11.142], [4.651, 5.591, 5.085], [5.046, 5.304, 8.239], [5.757, 1.38, 6.4], [9.748, 9.466, 9.672], [10.267, 6.33, 7.44], [7.906, 4.053, 11.692], [6.161, 8.542, 7.742], [0.676, 4.146, 8.245], [6.648, 5.731, 14.446], [8.3, 8.687, 6.073], [2.06, 7.514, 8.226], [2.782, 2.344, 6.009], [3.974, 10.456, 11.933], [6.246, 7.569, 5.3], [6.214, 5.723, 7.207], [8.488, 9.073, 10.614], [0.398, 8.364, 9.933], [9.05, 5.139, 11.353], [2.756, 3.814, 5.321], [6.211, 10.37, 5.926], [6.441, 2.263, 10.554], [10.495, 1.789, 7.56], [9.468, 9.701, 8.079], [2.093, 6.323, 5.916], [4.251, 1.66, 5.787], [5.11, 9.291, 9.911], [1.24, 2.311, 9.996], [6.926, 7.243, 9.867], [6.706, 8.83, 6.246], [8.045, 3.649, 5.941], [3.948, 10.374, 10.296], [6.787, 1.841, 13.049], [3.29, 5.213, 5.904], [8.671, 6.647, 11.762], [9.941, 2.146, 12.053], [4.681, 6.684, 9.022], [2.825, 0.234, 13.048], [5.286, 3.964, 9.122], [1.482, 5.96, 15.199], [5.417, 4.001, 12.465], [1.117, 7.121, 6.954], [6.628, 3.061, 11.949], [1.428, 1.684, 5.36], [7.371, 4.934, 5.113], [9.78, 4.975, 8.206], [0.64, 2.899, 16.113], [6.162, 5.963, 5.602], [6.855, 2.518, 5.965], [9.676, 9.382, 6.508], [8.59, 4.231, 7.381], [10.389, 1.69, 5.928], [5.67, 7.97, 9.152], [3.717, 4.89, 7.434], [0.492, 8.458, 6.263], [8.056, 4.956, 14.985], [9.382, 5.132, 9.777], [5.352, 2.345, 9.366], [7.685, 7.795, 11.171], [3.48, 9.141, 22.915], [3.361, 6.11, 16.156], [10.472, 5.166, 19.31], [2.632, 8.031, 16.815], [1.731, 2.74, 22.485], [1.731, 7.989, 22.482], [8.799, 4.261, 18.433], [6.982, 6.7, 22.851], [1.986, 5.725, 17.622], [3.48, 5.325, 21.384], [5.231, 7.988, 22.483], [8.711, 9.711, 17.839], [5.111, 10.074, 17.191], [5.221, 9.822, 14.47], [2.224, 2.973, 16.642], [10.484, 0.075, 21.384], [6.793, 7.767, 18.699], [4.968, 7.49, 15.938], [10.478, 3.891, 22.908], [5.23, 9.455, 21.095], [1.628, 4.112, 18.73], [5.361, 9.169, 18.933], [6.219, 8.087, 14.221], [8.728, 9.448, 15.826], [6.631, 6.461, 17.153], [4.883, 5.52, 17.516], [10.482, 6.701, 22.851], [3.482, 1.451, 22.857], [1.731, 4.204, 21.093], [3.579, 9.531, 15.786], [0.23, 6.575, 16.738], [8.733, 9.459, 21.091], [1.733, 1.478, 20.903], [8.734, 6.73, 20.897], [8.731, 2.738, 22.478], [10.482, 9.142, 22.909], [6.303, 1.364, 17.499], [6.978, 3.889, 22.904], [5.228, 1.476, 20.897], [6.982, 1.449, 22.848], [8.932, 8.114, 19.042], [1.739, 9.363, 18.353], [5.231, 6.727, 20.899], [10.349, 8.353, 15.88], [5.229, 2.739, 22.478], [8.73, 4.208, 21.09], [8.736, 1.479, 20.895], [10.48, 5.324, 21.383], [1.733, 6.726, 20.9], [6.981, 0.073, 21.382], [3.442, 9.594, 19.33], [3.481, 3.892, 22.91], [8.082, 2.336, 18.18], [6.98, 5.324, 21.383], [3.481, 0.074, 21.388], [6.917, 4.96, 19.138], [0.198, 10.457, 19.226], [7.643, 4.714, 16.57], [8.403, 3.568, 14.311], [3.459, 4.504, 19.4], [1.734, 9.453, 21.091], [8.732, 7.991, 22.479], [6.637, 0.099, 19.237], [3.481, 6.699, 22.855], [10.481, 1.45, 22.854], [5.228, 4.206, 21.088], [2.299, 0.032, 16.884], [6.981, 9.14, 22.908], [5.29, 1.832, 15.655], [8.811, 6.477, 17.808], [7.626, 0.818, 15.943], [5.244, 2.766, 18.207], [0.607, 3.07, 14.536], [2.722, 9.227, 13.789], [0.33, 7.848, 18.493], [1.136, 7.137, 12.857], [3.663, 2.606, 15.394], [5.023, 5.132, 13.696], [6.582, 8.021, 12.313], [10.404, 4.186, 16.914], [10.371, 1.517, 16.624], [4.013, 4.363, 14.988], [7.678, 9.682, 14.085], [7.468, 7.904, 15.896], [0.34, 6.008, 13.783], [9.832, 3.208, 13.36], [4.176, 6.73, 13.522], [6.519, 0.75, 14.443], [2.846, 7.717, 10.939], [0.017, 2.702, 18.985], [2.754, 7.621, 12.689], [5.157, 4.329, 18.901], [9.68, 1.285, 18.323]]}, "structure_after_r2SCAN": {"cell_angstrom": [10.5, 10.5, 28.0], "elements": "O O O O O O O O O Si O O Si Si O Si Si Si O O O O O O O Si O O O O O Si O O O O O O O O O O Si Si Si O Si O O O Si O O O Si Si O O Si Si Si O Si O Si Si O O Si O Si Si O Hf O O Hf Hf Hf O O Hf Hf O O O O Hf O O O O Hf Hf Hf Hf Hf O O O O Hf Hf O O O Hf O Hf O O O Hf Hf O O Hf O O Hf O Hf O O O Hf Hf O O O O O O Hf O O O O O O O O O O O O O O Al Al O O O O O O Al Al O Ti O O Al Al Ti", "tags": "011011101101010001010010001001110010000111001101111111010001000001001111211122121221111211221111112221122222122211212222221212211111221222121111111111111111111111111", "positions_angstrom": [[2.528, 2.356, 7.628], [2.583, 9.853, 9.511], [10.171, 0.399, 10.203], [9.384, 2.866, 5.355], [3.06, 1.246, 14.265], [9.317, 6.019, 14.791], [1.458, 0.71, 12.168], [5.701, 1.542, 8.013], [4.106, 1.463, 9.873], [1.992, 8.311, 9.663], [9.777, 0.232, 5.624], [10.196, 4.856, 12.444], [1.121, 2.605, 8.402], [0.455, 1.429, 11.103], [4.651, 5.591, 5.085], [5.046, 5.304, 8.239], [5.757, 1.38, 6.4], [9.731, 9.483, 9.664], [10.267, 6.33, 7.44], [7.86, 4.142, 11.64], [6.161, 8.542, 7.742], [0.676, 4.146, 8.245], [6.583, 5.764, 14.329], [8.3, 8.687, 6.073], [2.06, 7.514, 8.226], [2.782, 2.344, 6.009], [3.911, 10.489, 11.884], [6.246, 7.569, 5.3], [6.214, 5.723, 7.207], [8.465, 9.107, 10.606], [0.391, 8.396, 9.933], [9.017, 5.209, 11.311], [2.756, 3.814, 5.321], [6.211, 10.37, 5.926], [6.471, 2.276, 10.505], [10.495, 1.789, 7.56], [9.468, 9.701, 8.079], [2.093, 6.323, 5.916], [4.251, 1.66, 5.787], [5.101, 9.297, 9.901], [1.25, 2.321, 9.993], [6.944, 7.248, 9.822], [6.706, 8.83, 6.246], [8.045, 3.649, 5.941], [3.936, 10.388, 10.248], [6.752, 1.956, 12.99], [3.29, 5.213, 5.904], [8.65, 6.707, 11.761], [9.877, 2.202, 11.974], [4.68, 6.68, 9.032], [2.759, 0.264, 12.983], [5.281, 3.972, 9.127], [1.42, 6.059, 15.047], [5.354, 4.069, 12.334], [1.117, 7.121, 6.954], [6.592, 3.139, 11.866], [1.428, 1.684, 5.36], [7.371, 4.934, 5.113], [9.78, 4.975, 8.206], [0.591, 2.956, 15.978], [6.162, 5.963, 5.602], [6.855, 2.518, 5.965], [9.676, 9.382, 6.508], [8.59, 4.231, 7.381], [10.389, 1.69, 5.928], [5.662, 7.97, 9.141], [3.717, 4.89, 7.434], [0.492, 8.458, 6.263], [8.004, 5.01, 14.856], [9.361, 5.19, 9.752], [5.352, 2.356, 9.346], [7.655, 7.827, 11.136], [3.411, 9.22, 22.722], [3.324, 6.213, 15.983], [10.42, 5.248, 19.114], [2.616, 8.149, 16.7], [1.662, 2.82, 22.292], [1.663, 8.069, 22.29], [8.74, 4.328, 18.27], [6.914, 6.78, 22.659], [1.942, 5.804, 17.448], [3.412, 5.405, 21.192], [5.163, 8.068, 22.291], [8.668, 9.772, 17.645], [5.032, 10.178, 17.05], [5.15, 9.896, 14.357], [2.163, 3.03, 16.547], [10.416, 0.155, 21.191], [6.734, 7.853, 18.532], [4.952, 7.571, 15.846], [10.41, 3.97, 22.716], [5.161, 9.535, 20.902], [1.576, 4.192, 18.544], [5.29, 9.239, 18.758], [6.158, 8.176, 14.131], [8.706, 9.52, 15.64], [6.577, 6.53, 17.001], [4.826, 5.571, 17.334], [10.413, 6.781, 22.658], [3.414, 1.53, 22.664], [1.663, 4.284, 20.9], [3.496, 9.683, 15.676], [0.167, 6.637, 16.607], [8.665, 9.539, 20.898], [1.665, 1.558, 20.71], [8.666, 6.81, 20.704], [8.662, 2.818, 22.285], [10.413, 9.222, 22.716], [6.233, 1.447, 17.353], [6.91, 3.969, 22.712], [5.159, 1.556, 20.704], [6.914, 1.529, 22.655], [8.849, 8.194, 18.861], [1.673, 9.429, 18.207], [5.162, 6.807, 20.707], [10.313, 8.412, 15.728], [5.161, 2.819, 22.286], [8.662, 4.287, 20.897], [8.668, 1.559, 20.702], [10.412, 5.404, 21.19], [1.665, 6.806, 20.707], [6.913, 0.152, 21.19], [3.382, 9.7, 19.163], [3.413, 3.972, 22.718], [8.008, 2.418, 18.018], [6.912, 5.404, 21.19], [3.413, 0.154, 21.196], [6.84, 5.042, 18.966], [0.113, 10.536, 19.057], [7.591, 4.772, 16.434], [8.404, 3.619, 14.222], [3.4, 4.596, 19.22], [1.665, 9.533, 20.898], [8.664, 8.071, 22.287], [6.59, 0.152, 19.057], [3.412, 6.779, 22.662], [10.413, 1.53, 22.662], [5.16, 4.285, 20.896], [2.204, 0.152, 16.786], [6.913, 9.22, 22.715], [5.224, 1.903, 15.53], [8.743, 6.542, 17.659], [7.557, 0.867, 15.811], [5.161, 2.828, 18.071], [0.622, 3.106, 14.401], [2.649, 9.266, 13.719], [0.254, 7.922, 18.339], [1.015, 7.289, 12.745], [3.602, 2.668, 15.297], [4.957, 5.178, 13.583], [6.501, 8.023, 12.23], [10.353, 4.248, 16.751], [10.294, 1.587, 16.458], [3.938, 4.403, 14.864], [7.604, 9.752, 13.927], [7.45, 7.976, 15.748], [0.26, 6.128, 13.66], [9.823, 3.28, 13.264], [4.053, 6.756, 13.5], [6.459, 0.804, 14.319], [2.844, 7.749, 10.907], [-0.057, 2.779, 18.808], [2.665, 7.674, 12.642], [5.09, 4.405, 18.723], [9.603, 1.36, 18.154]]}, "run_times": ["melt and quench of 2 cells with the learned potential PET-MAD, 64 runs (165 atoms): 2,324 to 6,083 s each on 4 vCPUs (AMD EPYC, Intel Xeon).", "r²SCAN relaxation, 128 runs (165 atoms): 109 to 715 s each on 16 vCPUs (AMD EPYC, Intel Xeon).", "HSE06 single point, 4 runs (165 atoms): 461 to 932 s each on 16 vCPUs (AMD EPYC, Intel Xeon)."]}